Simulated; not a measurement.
{"formula": "Cu5Zn8", "space_group": "I-43m", "property": "electron–phonon coupling and superconductivity", "method": {"name": "Harmonic phonons and their coupling to the electrons by linear response in r²SCAN, without spin–orbit coupling, and then the isotropic Eliashberg equations, with an assumed μ* of 0.13, the conventional value (arXiv:cond-mat/9604124), which we take at the phonons' root mean square energy", "program": "dft", "known_error": "In our tests on 39 superconductors it gave 0.3 to 5.5 times the measured transition temperature, and typically 1.3 times, on 20 its λ was typically 1.5 times the value inferred from experiment, and a few metals that hardly superconduct, or don't, got transitions of up to 12 K."}, "notes": ["The mesh of phonons stands for a supercell 15 Å wide. The electrons' smearing of 0.4 eV, with which the phonons were calculated, can hide a weak charge-density wave. For the sums over the Fermi surface, the phonons and their coupling were interpolated onto a much denser mesh.", "A transition temperature of zero means that none was found down to 0.1 K."], "caution": "Some of these results are doubtful; see the notes after them.", "structure": {"cell": {"a": 8.737}, "sites": [["Cu", "8c", 0.1723, 0.1723, 0.1723], ["Cu", "12e", 0.356, 0, 0], ["Zn", "8c", 0.3907, 0.3907, 0.3907], ["Zn", "24g", 0.1867, 0.1867, 0.4654]], "relaxed_in": "r²SCAN", "starting_structure": "a measured one from the Crystallography Open Database"}, "values": {"electron_phonon_coupling_lambda": 0.2, "lambda_by_the_element_that_moves": {"Cu": 0.07, "Zn": 0.13}, "three_lowest_branches_share_of_lambda_percent": 15, "most_strongly_coupled_share_of_the_zone_that_gives_half_of_lambda_percent": 45, "superconducting_temperature_K": 0.0, "superconducting_temperature_at_other_mu_star_K": {"0.10": 0, "0.16": 0}, "superconducting_temperature_anisotropic_K": 0.0, "sommerfeld_coefficient_with_phonon_enhancement_mJ_per_K2_per_mol_of_formula_units": 5.1, "states_of_both_spins_at_fermi_level_per_eV_per_atom": 0.14, "plasma_energy_eV": 6.1, "root_mean_square_fermi_speed_1e6_m_per_s": 1.14, "coupling_weighted_logarithmic_mean_phonon_energy_meV": 13, "coupling_weighted_root_mean_square_phonon_energy_meV": 16, "lambda_times_mean_square_phonon_energy_meV2": 51, "phonon_energy_below_which_half_of_lambda_lies_meV": 13, "highest_phonon_energy_meV": 32}, "ground_state": {"method": "r²SCAN", "program": "dft", "energy_above_hull_meV_per_atom": 0, "magnetic_order": "none"}, "notes_on_the_results": {"notes": ["The density of states is averaged over much less than 0.1 eV, and a mean over that range differs from it.", "With an eighth of the points on the mesh for the Fermi surface, λ comes out within 1%. The full mesh's density of states is within 3% of the converged one. The phonons' own mesh wasn't refined."]}, "run_times": {"this_property": ["r²SCAN single point (26 atoms, 3×3×3 k-mesh): 13 s on 4 vCPUs (AMD EPYC).", "r²SCAN single point (26 atoms, 7×7×7 k-mesh): 14 s on 16 vCPUs (AMD EPYC).", "r²SCAN relaxation (26 atoms, 5×5×5 k-mesh, 2 steps): 13 s on 16 vCPUs (AMD EPYC).", "r²SCAN DFPT electron–phonon coupling with its ground state, Boltzmann resistivity and Eliashberg equations (26 atoms, 4×4×4 k-mesh, 2×2×2 q-mesh, 12×12×12 fine k- and q-mesh): 47 min on 60 vCPUs (Intel Xeon).", "Together these used 47 vCPU-hours."]}}